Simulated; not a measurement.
{"formula": "RbTlRuBr6", "space_group": "P312", "property": "Bader charges", "method": {"name": "r²SCAN+rVV10, with Bader's analysis of the density", "program": "our DFT code", "known_error": "In our tests on over 100 crystals, our DFT code's and VASP's mean charges of an element differed by 0.01 e in the median, and by about 0.3 e at most, in perchlorates, where our DFT code's match a calculation with all the electrons."}, "notes": ["A Bader charge is not an oxidation state: in a salt it's usually smaller, and in an alloy it also counts how the atoms share the space.", "Our own script averages the atoms' charges, and gives any maximum of the density on a bond between two like atoms of a non-metal or metalloid to those atoms.", "The values leave out spin–orbit coupling."], "caution": "The crystal's structure or ground state is in some doubt; see the notes after the results.", "structure": {"cell": {"a": 7.025, "c": 7.272}, "sites": [["Rb", "1a", 0, 0, 0], ["Tl", "1d", "1/3", "2/3", 0.5], ["Ru", "1f", "2/3", "1/3", 0.5], ["Br", "6l", 0.3806, 0.0393, 0.6993]], "relaxed_in": "r²SCAN+rVV10", "starting_structure": "a calculated one from the Alexandria database"}, "values": {"mean_charges_e": {"Rb": 0.86, "Tl": 0.97, "Ru": 0.86, "Br": -0.45}, "mean_basin_volumes_Å3": {"Rb": 29.1, "Tl": 22.7, "Ru": 14.9, "Br": 37.4}}, "ground_state": {"method": "r²SCAN+rVV10", "program": "our DFT code", "energy_above_hull_meV_per_atom": 92, "magnetic_order": "none"}, "notes_on_the_results": {"notes": ["The basins leave out 6% of the cell, where the density is under 0.001 electrons per bohr³.", "The remaining notes are on the crystal's structure and ground state.", "At its size, the gap in r²SCAN+rVV10 is typically 20 to 40% too narrow, by our tests, and can be under half the real one."]}, "run_times": {"this_property": ["Our DFT code, r²SCAN+rVV10 single point with Bader charges (9 atoms, 150 k-points): 46 s on 4 vCPUs (Intel Xeon)."]}}